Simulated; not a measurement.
{"formula": "Cu3SbSe3", "space_group": "Pnma", "property": "relaxed structure and formation energy", "method": {"name": "r²SCAN", "program": "dft", "known_error": "On compounds other than oxides and halides in our tests, it missed measured formation enthalpies by 0.06 eV per atom and volumes by 1.6% on average. Its competing phases and elements may have used any of our builds. Put on one zero, their energies agreed within 0.13 meV per atom in nine of ten, but about one magnetic run in fifty ended in another state."}, "notes": ["The values with spin–orbit coupling rest on a further run, with no atom moved. All the others leave it out.", "The hull is built from a list of measured and predicted phases of these elements, in the same method. Most of those were relaxed by a learned potential and then loosely by DFT, which in a few left the potential's cell as it was.", "In our tests the cohesive energies of 22 transition metals missed by 0.4 eV per atom on average, and a compound carries its elements' errors in proportion.", "A label such as Cu1 counts that element's sites, in the structure's order.", "The formation energy is relative to fcc Cu, rhombohedral Sb and trigonal Se.", "Our list of phases has no other structure of this formula, so none was compared.", "r²SCAN puts Cu's and Ag's filled d levels too high, so such a compound's gap is typically 0.6 to 1.1 eV too narrow, and can close."], "structure": {"cell": {"a": 8.017, "b": 10.604, "c": 6.829}, "sites": [["Cu", "4c", 0.209, 0.25, 0.0532], ["Cu", "8d", 0.1034, 0.0508, 0.2269], ["Sb", "4c", 0.2472, 0.25, 0.6165], ["Se", "4c", 0.0089, 0.25, 0.3555], ["Se", "8d", 0.1576, 0.0598, 0.8449]], "relaxed_in": "r²SCAN", "before_relaxation": {"source": "a measured one from the Crystallography Open Database", "space_group": "Pnma", "cell": {"a": 7.986, "b": 10.614, "c": 6.837}, "sites": [["Cu", "4c", 0.1912, 0.25, 0.0691], ["Cu", "8d", 0.0913, 0.0427, 0.2554], ["Sb", "4c", 0.2511, 0.25, 0.6115], ["Se", "4c", 0.006, 0.25, 0.3643], ["Se", "8d", 0.1611, 0.0658, 0.8447]]}}, "values": {"formation_energy_eV_per_atom": -0.18, "energy_above_hull_meV_per_atom": 31, "cohesive_energy_eV_per_atom": 3.3, "band_gap_eV": 0.73, "gap_is_direct": false, "least_direct_gap_eV": 0.89, "density_g_per_cm3": 6.28, "volume_Å3_per_atom": 20.73, "magnetic_order": "none", "formation_energy_with_spin_orbit_eV_per_atom": -0.177, "band_gap_with_spin_orbit_eV": 0.7, "least_direct_gap_with_spin_orbit_eV": 0.86, "dimensions_of_bonding": 3, "is_polar": false, "nearest_neighbours_Å": {"Cu–Se": 2.39, "Sb–Se": 2.61}, "neighbours": {"Cu1": "4 Se (1 at 2.48, 2 at 2.50 and 1 at 2.61 Å), 2 Cu at 2.57 Å and 1 Sb at 3.00 Å [CuSe₄ tetrahedron]", "Cu2": "4 Se at 2.39 to 2.65 Å and 1 Cu at 2.57 Å [CuSe₄, with angles of 88 to 124°]", "Sb": "3 Se (1 at 2.61 and 2 at 2.65 Å) and 1 Cu at 3.00 Å [SbSe₃, with angles of 99 and 102°]", "Se1": "4 Cu (2 at 2.41, 1 at 2.48 and 1 at 2.61 Å) and 1 Sb at 2.61 Å", "Se2": "4 Cu at 2.39 to 2.65 Å and 1 Sb at 2.65 Å"}, "lowest_mixture_of_other_formulas": [{"formula": "CuSbSe2", "space_group": "Pnma", "share_of_atoms": 0.571, "formation_energy_eV_per_atom": -0.251, "structure_is_from": "the Materials Project"}, {"formula": "Cu3Se2", "space_group": "P-42_1m", "share_of_atoms": 0.357, "formation_energy_eV_per_atom": -0.191, "structure_is_from": "the Materials Project"}, {"formula": "Cu", "share_of_atoms": 0.071}], "energy_above_that_mixture_meV_per_atom": 31}, "measured": ["Measured at an unlisted temperature: a = 7.986 Å, b = 10.614 Å and c = 6.837 Å (Pfitzner, Zeitschrift für anorganische und allgemeine Chemie 621, 685, 1995; COD 1536567). The relaxed volume is 0.2% larger. In the measured cell, the relaxed fractional coordinates put every atom within 0.24 Å of its measured place. One Sb atom's nearest Cu in the measured crystal lies at 3.16 Å, and in the relaxed one those two lie 3.00 Å apart. One Cu atom's 2 nearest Cu in the measured crystal lie at a mean of 2.66 Å, and in the relaxed one the same atoms lie at a mean of 2.57 Å. Either the calculation or the measurement may be at fault, since published coordinates are often much less sure than the cell.", "The measured enthalpy of formation is −0.243 eV per atom, at 298 K, by electromotive force measurements, taken here to be of the form with space group Pnma (quoted by Babanly et al., Kimya Problemleri, 2024).", "The measured optical gap is about 0.95 eV, from a Tauc plot for an indirect gap, at room temperature, by optical absorption, on a powder, taken here to be of the form with space group Pnma (Wei et al., RSC Advances, 2015).", "The measured thermal conductivity of the lattice is 0.49 W/(m K), at 300 K (quoted by Skoug, thesis, 2011).", "A measured enthalpy of formation is usually for about 298 K, and from the elements in their standard states. It includes zero-point motion and the heat that the compound and its elements take up from 0 K, which a calculated formation energy leaves out.", "Measured: formation enthalpy -164 kJ/mol (298 K, EMF).", "Measured: formation enthalpy -164 kJ/mol (powder, 298 K, EMF).", "Measured: volume 20.70 Å³/atom (diffraction)."], "notes_on_the_results": {"notes": ["DFT reaches this structure both by itself and after a learned potential has taken the relaxation's first steps. No distortion of lower symmetry was looked for, except any that an order of spins or orbitals brings, so the crystal may be unstable against one.", "Through its 4 Se, Cu1 shares edges with 2 Cu and 1 Sb, and corners with 8 Cu (Cu–Se–Cu 113 to 142°) and 2 Sb. Through its 4 Se, Cu2 shares edges with 2 Cu, and corners with 8 Cu (Cu–Se–Cu 113 to 130°) and 4 Sb. Through its 3 Se, Sb shares an edge with 1 Cu, and corners with 10 Cu.", "The relaxed crystal is itself among the listed phases, one from the Materials Project, and the Materials Project or the COD lists a sample in its space group.", "No moments survive from a start with parallel spins.", "The band gap is indirect, from Γ to the zone-boundary point k = (0, 0.5, 0.5). The least direct gap lies at a point near k = (0.16, 0, 0). Here k is in the reciprocal axes of the conventional cell."]}, "run_times": {"relaxation_and_ground_state": ["The learned potential PET-MAD, first guess at the structure, which DFT may not use (28 atoms): 16 s on 4 vCPUs (AMD EPYC).", "r²SCAN single point, 5 runs (28 atoms): from 18 s (72 k-points) to 30 s (96 k-points) on 16 vCPUs (AMD EPYC), summing to 1.9 min.", "r²SCAN single point (28 atoms, 24 k-points): 30 s on 4 vCPUs (AMD EPYC).", "r²SCAN relaxation, 2 runs (28 atoms): 32 s (36 k-points, 7 steps) and 36 s (24 k-points, 9 steps) on 16 vCPUs (AMD EPYC).", "r²SCAN single point with band energies, 5 runs (28 atoms, 54 k-points): from 16 s (bands at 7 k-points) to 56 s (bands at 73 k-points) on 16 vCPUs (AMD EPYC), summing to 2.4 min.", "r²SCAN+SOC single point with band energies (28 atoms, 24 k-points, bands at 16 k-points): 80 s on 16 vCPUs (AMD EPYC).", "Together these used 1.9 vCPU-hours."]}}